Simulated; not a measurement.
{"formula": "Ca2Ni4PdAs3", "space_group": "P-4m2", "property": "orbital make-up of the electronic states", "method": {"name": "r²SCAN, with Löwdin's projections of the states", "program": "our DFT code", "known_error": "In our tests on 61 crystals, our DFT code and VASP agreed within 0.05 eV on a centre and 1 point on a share nine times in ten, but another choice of orbitals often changes a share by 10 to 60% of itself, and typically moves a centre by 0.1 eV, or by 0.3 for an early metal's d and 0.7 for a metal's p."}, "notes": ["Our DFT code projects the states on free atoms' orbitals, made orthogonal by Löwdin's method, and our own script averages over energy, so counts and shares are approximate.", "A shell's centre is the mean energy of the middle 80% of its filled states, over all its element's atoms, and its marks are the means around their 10% and 90% points. Its count includes its share of the bonds, so a formally empty shell has one too.", "Energies are from the Fermi level, and states are counted down to −12 eV, or −17 for As 4s and As 4p. A shell may have gaps between its marks, so its centre is a mean and needn't be a level. Weight in a distant band can pull a mark far out, and the centre too.", "Densities of states are of both spins, and are converged to about 5%, except beside narrow peaks and in dips. Those at the Fermi level are averaged over about 0.1 eV, so beside a steep edge they take in its tail.", "The rest of the states lies in shells that aren't named, such as most elements' outer s, or in no orbital, as between the atoms. Most metals' empty p shells aren't projected on, so their neighbours' counts and shares take in part of that weight.", "The empty d shell of Ca is projected on for the shares, and not for the counts.", "The d shell of Ca is wide enough to take in part of the neighbours' states, so its weight at the Fermi level can be too high."], "values": {"filled_shells": {"Ni 3d": {"electrons_per_atom": 8.9, "centre_eV": -1.89, "lower_mark_eV": -3.8, "upper_mark_eV": -0.6}, "Pd 4d": {"electrons_per_atom": 9.4, "centre_eV": -3.14, "lower_mark_eV": -4.8, "upper_mark_eV": -0.9}, "As 4s": {"electrons_per_atom": 1.7, "centre_eV": -11.91, "lower_mark_eV": -12.5, "upper_mark_eV": -7.7}, "As 4p": {"electrons_per_atom": 4.1, "centre_eV": -4.15, "lower_mark_eV": -5.9, "upper_mark_eV": -1.1}}, "states_at_the_fermi_level_per_eV_per_atom": 0.68, "mean_states_per_eV_per_atom_in_ranges_from_the_fermi_level": {"−1.5 to 0 eV": 1.12, "−0.3 to 0 eV": 0.82, "0 to 0.3 eV": 0.57, "0 to 1.5 eV": 0.39}, "shares_at_the_fermi_level_percent": {"Ni 3d": 52, "As 4p": 22, "Pd 4d": 9, "Ca 3d": 9, "As 4s": 2, "the rest": 7}, "states_at_the_fermi_level_per_eV_per_atom_of_its_element": {"Ca 3d": 0.29, "Ni 3d": 0.88, "Pd 4d": 0.58, "As 4s": 0.038, "As 4p": 0.5}}, "structure": {"cell": {"a": 4.057, "c": 9.765}, "sites": [["Ca", "2g", 0, 0.5, 0.2505], ["Ni", "1a", 0, 0, 0], ["Ni", "1b", 0.5, 0.5, 0], ["Ni", "2g", 0, 0.5, 0.6383], ["Pd", "1c", 0.5, 0.5, 0.5], ["As", "1d", 0, 0, 0.5], ["As", "2g", 0, 0.5, 0.8715]], "relaxed_in": "r²SCAN", "starting_structure": "a calculated one from the Alexandria database"}, "ground_state": {"method": "r²SCAN", "program": "our DFT code", "energy_above_hull_meV_per_atom": 61, "magnetic_order": "none"}, "notes_on_the_results": {"notes": ["Within 1.5 eV of the Fermi level the density of states, per eV and atom and averaged over about 0.1 eV, is highest (1.98) at the lower end of that range. Within 1.5 eV of the Fermi level it is lowest (0.25) at +0.95 eV."]}, "run_times": {"this_property": ["Our DFT code, r²SCAN single point with density of states, 2 runs (10 atoms, 324 k-points, 1,792-point k-mesh for the density of states): 33 to 34 s each on 16 vCPUs (AMD EPYC).", "Of these, the runs added for the analysis of the shells (methods run: r²SCAN) used 8.8 vCPU-minutes.", "Of these, the runs added for the analysis of the Fermi level (methods run: r²SCAN) used 9.1 vCPU-minutes.", "A calculation may also rest on runs that weren't added for it."]}}